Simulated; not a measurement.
{"material": "amorphous SiO₂/largely crystalline HfO₂ with an oxide layer of 75% Sm and 25% Ga", "family": "dipole layers between amorphous silica and largely crystalline hafnia", "design": {"dopant": "Sm", "codopant": "Ga", "share": 25}, "added_cations_1e14_per_cm2": {"Ga": 1.81, "Sm": 5.44}, "method": "Learned potentials made this structure. NEP89 quenched the two films, and PET-MAD relaxed them, and then, with every mass set to 25 u, melted the middle of the stack at 5000 K, held it at 3200 K for 4.5 ps, cooled it to 1400 K in 9 ps and then to 100 K, and relaxed it. r²SCAN in our DFT code at 500 eV (PAW, Γ point, dipole correction) then relaxed it for up to 12 steps, towards 0.12 eV/Å. Atoms tagged 0 stayed where the potentials put them, and those tagged 2 moved as one body. The undoped stacks' and crystalline oxides' values were calculated beforehand in our DFT code, with the same PAW files. A threshold shift is the vacuum step of a blank, which is the same stack with a layer of HfO₂, less this stack's. The learned potential is poor for open 4f shells, so it melted Y in place of Sm, and only the DFT relaxation tells the two apart. There Sm is trivalent, with its 4f electrons held in the core, so their levels are left out of the gap.", "check_against_measurements": "This method missed its check: for six elements, differences between mean shifts were 0.32 V off, where 0.25 was allowed and predicting no change gives 0.44. That supports a large change's direction, and not its size. The other quantities are unchecked. No measured shift was compared for Ga. No measured shift was compared for Sm.", "limits": "There is no silicon channel, gate metal or fixed charge, and the layer was put at the interface by hand. The potentials have no explicit long-range electrostatics. PET-MAD's energies favour large dipoles more than r²SCAN's do, so it probably exaggerates differences between layers. The slab's free faces can set its gap. The melt's height is fixed by an assumed volume for each oxide, which the added thickness mostly repeats.", "note": "This is one small glass. Its step scatters from glass to glass by 0.6 to 1.2 V, depending on the layer, so only the mean of many is a prediction. A state's shares are as our DFT code divides it among the atoms, and another division would give other shares.", "caution": "Some of these results are doubtful; see the notes after them.", "zero_of_the_shifts": "The blank only adds HfO₂ to HfO₂, which should shift nothing, yet its vacuum step lies 0.26 ± 0.05 V from that of the stack with no layer, for an unknown cause. So the zero of these shifts is unsure by about that much, and those from the blank were mostly more negative than the measured ones.", "threshold_shift_of_all_cells_V": {"mean": -0.354, "standard_error": 0.072, "cells": 126, "mean_from_the_stack_with_no_layer": -0.102}, "r2SCAN": {"vacuum_step_hafnia_less_silica_eV": -1.686, "slab_gap_eV": 3.917, "highest_filled_state_shares": {"Si": 0.03, "O": 0.95, "Hf": 0.0, "Sm": 0.02, "Ga": 0.0}, "lowest_empty_state_shares": {"Si": 0.0, "O": 0.41, "Hf": 0.58, "Sm": 0.01, "Ga": 0.0}, "threshold_shift_V": -0.406, "largest_force_left_eV_per_angstrom": 0.102, "dopants": {"Ga": {"effective_coordination_number": 4.39, "oxygen_bond_angstrom": 1.909, "share_of_its_oxygens_on_Si": 0.14, "share_of_its_oxygens_on_Hf": 0.71}, "Sm": {"effective_coordination_number": 5.48, "oxygen_bond_angstrom": 2.337, "share_of_its_oxygens_on_Si": 0.36, "share_of_its_oxygens_on_Hf": 0.64}}, "Si_O_Si_bridges": 43, "oxygens_on_one_Si": 10, "O_O_bonds": 0}, "structure_from_the_learned_potentials": {"cell_angstrom": [10.5, 10.5, 29.0], "elements": "Si O Si Si Si O O O O Si O O Si O O O O O Si O O Si O O Si Si O Si O Si O O O O Si O O Si O Si O O O Si Si O Si Si Si O Si O O O Si O O O O O O O O Si O O O O O Si O O O Hf Hf Hf Hf Hf Hf O Hf O Hf O O O O O Hf Hf O O O O Hf O O O Hf O O O O O Hf O O O O Hf Hf Hf Hf O O O O O O O O Hf O Hf O O O Hf O O O O Hf O O O O Hf O Hf O O Hf O O O O O O Sm O O O Sm O O Sm O Ga Ga Sm Sm Sm O", "tags": "11110110001110111110001100100110001001000111100100111100011001000011011112122121111121212221122221111212121121221211221111211221112211222222122211111111111111111111", "positions_angstrom": [[8.882, 8.796, 11.932], [8.141, 10.386, 12.001], [5.149, 8.62, 10.799], [2.219, 7.211, 9.579], [8.864, 7.868, 6.455], [10.423, 1.922, 12.223], [1.658, 5.91, 10.408], [5.533, 2.681, 6.793], [7.373, 4.471, 6.153], [2.384, 2.802, 9.008], [2.82, 9.45, 13.037], [9.294, 3.832, 10.423], [4.92, 4.933, 12.021], [10.433, 10.126, 8.683], [4.241, 9.731, 10.088], [9.15, 1.375, 9.922], [8.886, 8.382, 10.352], [3.474, 1.84, 9.82], [7.836, 7.504, 9.492], [9.747, 3.645, 5.504], [7.304, 3.575, 8.597], [9.928, 2.061, 5.884], [4.166, 7.659, 11.637], [10.243, 9.165, 12.658], [4.35, 5.27, 8.913], [6.373, 3.944, 7.303], [2.021, 8.432, 10.648], [0.784, 9.171, 7.671], [3.167, 4.187, 8.793], [1.851, 5.496, 12.006], [0.812, 4.512, 12.654], [6.188, 0.344, 5.774], [8.029, 0.079, 7.619], [1.421, 7.861, 8.357], [10.131, 2.45, 10.709], [2.064, 2.247, 7.545], [4.922, 0.519, 8.126], [5.165, 2.429, 13.627], [10.311, 8.581, 6.534], [8.949, 4.845, 6.285], [3.718, 6.763, 8.992], [1.981, 6.911, 12.825], [7.977, 7.734, 12.692], [8.531, 4.517, 9.184], [4.642, 0.747, 9.685], [1.906, 10.106, 6.988], [2.13, 1.106, 6.412], [6.599, 0.36, 11.96], [5.07, 1.144, 6.626], [5.334, 5.141, 7.644], [2.592, 9.778, 14.619], [5.957, 1.072, 10.643], [5.496, 6.039, 13.029], [7.94, 5.918, 9.738], [7.746, 10.481, 6.014], [3.649, 1.097, 5.828], [9.071, 6.394, 5.78], [5.11, 5.048, 10.376], [1.986, 1.691, 20.115], [9.815, 1.931, 7.513], [0.899, 1.515, 5.413], [4.326, 4.716, 16.307], [9.45, 4.824, 7.842], [9.256, 0.728, 8.452], [8.181, 7.773, 7.94], [7.981, 8.925, 5.574], [3.286, 4.688, 12.204], [6.313, 1.214, 13.331], [8.751, 1.072, 5.296], [2.651, 8.181, 12.103], [6.311, 7.989, 9.892], [1.075, 2.742, 9.952], [4.679, 9.186, 18.873], [6.976, 9.222, 23.274], [0.777, 7.204, 16.353], [8.726, 6.637, 22.176], [5.224, 1.386, 22.173], [3.319, 0.164, 19.395], [5.224, 6.635, 22.177], [7.7, 9.827, 14.804], [5.447, 3.495, 17.441], [8.552, 9.305, 18.985], [10.462, 2.302, 19.515], [5.476, 7.609, 15.892], [1.723, 0.016, 23.644], [7.024, 2.163, 17.461], [10.479, 5.229, 21.696], [1.269, 3.985, 19.644], [10.475, 9.224, 23.275], [1.724, 6.636, 22.18], [10.472, 10.478, 21.691], [0.345, 0.351, 18.702], [3.233, 5.375, 18.691], [3.473, 10.473, 21.689], [10.475, 3.972, 23.277], [6.976, 2.499, 21.885], [1.722, 2.822, 23.701], [3.511, 2.897, 18.013], [6.944, 1.05, 15.598], [2.756, 0.309, 17.496], [0.153, 7.72, 18.261], [8.726, 8.073, 23.702], [0.056, 2.507, 17.53], [5.224, 0.014, 23.646], [6.885, 5.413, 19.574], [10.476, 7.754, 21.885], [8.596, 2.07, 15.255], [9.152, 4.003, 19.148], [8.723, 0.015, 23.65], [3.414, 7.376, 19.337], [8.726, 1.386, 22.175], [3.475, 9.222, 23.274], [10.476, 9.211, 19.631], [1.725, 8.076, 23.704], [5.45, 3.922, 19.49], [6.958, 4.93, 17.596], [6.977, 10.472, 21.69], [3.474, 7.748, 21.888], [5.007, 1.225, 20.026], [9.46, 7.211, 15.764], [0.422, 5.255, 17.357], [2.258, 4.292, 16.92], [10.474, 2.506, 21.882], [1.055, 0.944, 16.697], [8.679, 6.44, 20.02], [6.976, 7.749, 21.886], [8.722, 5.264, 23.647], [3.306, 3.7, 19.857], [8.737, 1.436, 20.11], [1.63, 6.628, 20.161], [5.225, 2.822, 23.699], [3.471, 5.221, 21.694], [0.005, 5.633, 19.369], [5.334, 6.645, 20.003], [6.972, 5.223, 21.691], [3.474, 2.499, 21.886], [5.223, 5.263, 23.649], [3.473, 3.97, 23.277], [8.726, 2.823, 23.703], [1.722, 1.388, 22.171], [3.314, 7.682, 17.364], [5.225, 8.073, 23.7], [6.975, 3.97, 23.275], [1.725, 5.265, 23.656], [6.423, 10.132, 17.092], [10.025, 10.26, 16.178], [3.704, 1.937, 13.338], [2.259, 5.902, 15.651], [1.533, 0.572, 14.609], [6.234, 7.87, 13.775], [1.736, 8.639, 15.367], [5.536, 2.552, 15.249], [4.083, 9.908, 15.28], [6.952, 0.338, 19.276], [2.129, 9.061, 19.775], [1.699, 2.883, 15.671], [8.804, 3.642, 16.938], [5.801, 9.43, 12.104], [4.718, 9.156, 16.9], [4.02, 6.497, 16.074], [8.472, 8.85, 16.745], [1.751, 2.724, 13.435], [9.697, 0.291, 13.921], [5.622, 3.567, 12.587]]}, "structure_after_r2SCAN": {"cell_angstrom": [10.5, 10.5, 29.0], "elements": "Si O Si Si Si O O O O Si O O Si O O O O O Si O O Si O O Si Si O Si O Si O O O O Si O O Si O Si O O O Si Si O Si Si Si O Si O O O Si O O O O O O O O Si O O O O O Si O O O Hf Hf Hf Hf Hf Hf O Hf O Hf O O O O O Hf Hf O O O O Hf O O O Hf O O O O O Hf O O O O Hf Hf Hf Hf O O O O O O O O Hf O Hf O O O Hf O O O O Hf O O O O Hf O Hf O O Hf O O O O O O Sm O O O Sm O O Sm O Ga Ga Sm Sm Sm O", "tags": "11110110001110111110001100100110001001000111100100111100011001000011011112122121111121212221122221111212121121221211221111211221112211222222122211111111111111111111", "positions_angstrom": [[8.894, 8.689, 11.873], [8.189, 10.303, 11.875], [5.169, 8.665, 10.751], [2.223, 7.207, 9.558], [8.864, 7.868, 6.455], [10.402, 1.926, 12.156], [1.635, 5.924, 10.382], [5.533, 2.681, 6.793], [7.373, 4.471, 6.153], [2.384, 2.802, 9.008], [2.848, 9.495, 12.939], [9.291, 3.858, 10.408], [4.862, 4.907, 12.001], [10.433, 10.126, 8.683], [4.225, 9.76, 10.076], [9.118, 1.397, 9.901], [8.942, 8.297, 10.3], [3.471, 1.851, 9.829], [7.829, 7.484, 9.471], [9.747, 3.645, 5.504], [7.304, 3.575, 8.597], [9.928, 2.061, 5.884], [4.24, 7.686, 11.629], [10.26, 9.015, 12.599], [4.35, 5.27, 8.913], [6.373, 3.944, 7.303], [2.069, 8.431, 10.617], [0.784, 9.171, 7.671], [3.167, 4.187, 8.793], [1.815, 5.521, 11.974], [0.732, 4.59, 12.614], [6.188, 0.344, 5.774], [8.029, 0.079, 7.619], [1.421, 7.861, 8.357], [10.112, 2.472, 10.661], [2.064, 2.247, 7.545], [4.922, 0.519, 8.126], [5.222, 2.386, 13.496], [10.311, 8.581, 6.534], [8.949, 4.845, 6.285], [3.718, 6.763, 8.992], [2.065, 6.914, 12.793], [7.925, 7.66, 12.595], [8.519, 4.524, 9.17], [4.646, 0.768, 9.675], [1.906, 10.106, 6.988], [2.13, 1.106, 6.412], [6.682, 0.368, 11.859], [5.07, 1.144, 6.626], [5.334, 5.141, 7.644], [2.619, 9.797, 14.52], [6.004, 1.093, 10.566], [5.345, 5.964, 13.1], [7.88, 5.901, 9.721], [7.746, 10.481, 6.014], [3.649, 1.097, 5.828], [9.071, 6.394, 5.78], [5.094, 5.074, 10.375], [1.921, 1.781, 19.957], [9.815, 1.931, 7.513], [0.899, 1.515, 5.413], [4.285, 4.709, 16.151], [9.45, 4.824, 7.842], [9.256, 0.728, 8.452], [8.181, 7.773, 7.94], [7.981, 8.925, 5.574], [3.221, 4.616, 12.14], [6.451, 1.253, 13.217], [8.751, 1.072, 5.296], [2.703, 8.188, 12.06], [6.324, 8.031, 9.846], [1.072, 2.757, 9.944], [4.621, 9.288, 18.747], [6.899, 9.332, 23.111], [0.764, 7.235, 16.192], [8.649, 6.747, 22.012], [5.147, 1.496, 22.01], [3.231, 0.25, 19.236], [5.147, 6.745, 22.014], [7.692, 9.835, 14.699], [5.431, 3.543, 17.307], [8.518, 9.36, 18.928], [10.396, 2.408, 19.349], [5.498, 7.584, 15.947], [1.646, 0.126, 23.481], [6.988, 2.218, 17.319], [10.402, 5.339, 21.533], [1.225, 4.078, 19.504], [10.398, 9.334, 23.112], [1.647, 6.746, 22.017], [10.394, 10.588, 21.528], [0.289, 0.439, 18.579], [3.19, 5.442, 18.546], [3.396, 10.583, 21.526], [10.398, 4.082, 23.114], [6.899, 2.609, 21.722], [1.645, 2.932, 23.538], [3.474, 2.951, 17.879], [6.969, 1.08, 15.49], [2.71, 0.363, 17.32], [0.067, 7.814, 18.068], [8.649, 8.183, 23.539], [0.056, 2.608, 17.38], [5.147, 0.124, 23.483], [6.832, 5.485, 19.415], [10.399, 7.864, 21.722], [8.629, 2.074, 15.157], [9.098, 4.117, 18.965], [8.646, 0.125, 23.487], [3.353, 7.434, 19.198], [8.649, 1.496, 22.012], [3.398, 9.332, 23.11], [10.436, 9.278, 19.494], [1.648, 8.186, 23.541], [5.402, 4.015, 19.34], [6.89, 5.015, 17.433], [6.9, 10.582, 21.526], [3.397, 7.858, 21.725], [4.867, 1.386, 19.876], [9.442, 7.08, 15.611], [0.402, 5.317, 17.221], [2.214, 4.31, 16.793], [10.397, 2.616, 21.719], [1.001, 0.986, 16.576], [8.611, 6.537, 19.861], [6.899, 7.859, 21.723], [8.645, 5.374, 23.484], [3.265, 3.744, 19.715], [8.682, 1.57, 19.962], [1.547, 6.734, 19.994], [5.148, 2.932, 23.536], [3.394, 5.331, 21.53], [-0.054, 5.717, 19.214], [5.282, 6.74, 19.838], [6.895, 5.333, 21.528], [3.397, 2.609, 21.723], [5.146, 5.373, 23.486], [3.396, 4.08, 23.114], [8.649, 2.933, 23.54], [1.645, 1.498, 22.008], [3.243, 7.746, 17.236], [5.148, 8.183, 23.537], [6.898, 4.08, 23.112], [1.648, 5.375, 23.493], [6.384, 10.163, 16.947], [10.034, 10.217, 16.093], [3.806, 1.803, 13.179], [2.25, 5.931, 15.542], [1.579, 0.587, 14.533], [6.134, 7.899, 13.729], [1.729, 8.646, 15.192], [5.549, 2.556, 15.112], [4.123, 9.847, 15.153], [6.869, 0.445, 19.11], [2.076, 9.142, 19.63], [1.665, 2.925, 15.525], [8.852, 3.864, 16.633], [5.818, 9.497, 12.031], [4.706, 9.173, 16.811], [4.002, 6.503, 16.026], [8.426, 8.76, 16.67], [1.818, 2.738, 13.267], [9.731, 0.276, 13.797], [5.63, 3.547, 12.469]]}, "notes_on_the_results": {"known_limit": "Where our DFT code holds a lanthanide's 4f shell in the core, it uses pslibrary's PAW files with an added f projector. That projector was set by agreement with VASP, so a repeat in VASP isn't wholly independent. "}, "run_times": ["melt and quench of 2 cells with the learned potential PET-MAD, 64 runs (164 atoms): 3,313 to 5,301 s each on 4 vCPUs (AMD EPYC, Intel Xeon).", "r²SCAN relaxation in our DFT code, 128 runs (164 atoms): 157 to 1,051 s each on 16 vCPUs (AMD EPYC, Intel Xeon).", "HSE06 single point in our DFT code, 4 runs (164 atoms): 526 to 1,251 s each on 16 vCPUs (AMD EPYC, Intel Xeon)."]}